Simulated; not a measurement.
{"material": "amorphous SiO₂/largely crystalline HfO₂ with an oxide layer of 75% Sn and 25% Ti", "family": "dipole layers between amorphous silica and largely crystalline hafnia", "design": {"dopant": "Ti", "codopant": "Sn", "share": 75}, "added_cations_1e14_per_cm2": {"Sn": 5.44, "Ti": 1.81}, "method": "Learned potentials made this structure. NEP89 quenched the two films, and PET-MAD relaxed them, and then, with every mass set to 25 u, melted the middle of the stack at 5000 K, held it at 3200 K for 4.5 ps, cooled it to 1400 K in 9 ps and then to 100 K, and relaxed it. r²SCAN at 500 eV (PAW, Γ point, dipole correction) then relaxed it for up to 12 steps, towards 0.12 eV/Å. Atoms tagged 0 stayed where the potentials put them, and those tagged 2 moved as one body. The undoped stacks' and crystalline oxides' values were calculated beforehand in the DFT code, with the same PAW files. A threshold shift is the vacuum step of a blank, which is the same stack with a layer of HfO₂, less this stack's.", "check_against_measurements": "This method missed its check: for six elements, differences between mean shifts were 0.32 V off, where 0.25 was allowed and predicting no change gives 0.44. That supports a large change's direction, and not its size. The other quantities are unchecked. No measured shift was compared for Sn. Measured with Ti alone, in other stacks: about +0.25 V for 1 nm of its oxide (Maeng et al., Applied Physics Letters 96, 082905, 2010).", "limits": "There is no silicon channel, gate metal or fixed charge, and the layer was put at the interface by hand. The potentials have no explicit long-range electrostatics. PET-MAD's energies favour large dipoles more than r²SCAN's do, so it probably exaggerates differences between layers. The slab's free faces can set its gap. The melt's height is fixed by an assumed volume for each oxide, which the added thickness mostly repeats.", "note": "This is one small glass. Its step scatters from glass to glass by 0.6 to 1.2 V, depending on the layer, so only the mean of many is a prediction. A state's shares are as the DFT code divides it among the atoms, and another division would give other shares.", "zero_of_the_shifts": "The blank only adds HfO₂ to HfO₂, which should shift nothing, yet its vacuum step lies 0.26 ± 0.05 V from that of the stack with no layer, for an unknown cause. So the zero of these shifts is unsure by about that much, and those from the blank were mostly more negative than the measured ones. This layer's mean shift is negative from the blank and positive from the stack with no layer, so the calculation doesn't show which way it moves a threshold.", "threshold_shift_of_all_cells_V": {"mean": -0.177, "standard_error": 0.064, "cells": 120, "mean_from_the_stack_with_no_layer": 0.059}, "r2SCAN": {"vacuum_step_hafnia_less_silica_eV": -1.584, "slab_gap_eV": 2.959, "highest_filled_state_shares": {"O": 0.96, "Si": 0.01, "Hf": 0.01, "Sn": 0.02, "Ti": 0.0}, "lowest_empty_state_shares": {"O": 0.59, "Si": 0.02, "Hf": 0.03, "Sn": 0.34, "Ti": 0.01}, "threshold_shift_V": 0.123, "largest_force_left_eV_per_angstrom": 0.194, "dopants": {"Sn": {"effective_coordination_number": 4.76, "oxygen_bond_angstrom": 2.021, "share_of_its_oxygens_on_Si": 0.48, "share_of_its_oxygens_on_Hf": 0.43}, "Ti": {"effective_coordination_number": 4.94, "oxygen_bond_angstrom": 1.906, "share_of_its_oxygens_on_Si": 0.1, "share_of_its_oxygens_on_Hf": 1.0}}, "Si_O_Si_bridges": 42, "oxygens_on_one_Si": 12, "O_O_bonds": 0}, "structure_from_the_learned_potentials": {"cell_angstrom": [10.5, 10.5, 29.0], "elements": "O Si O O O O O O O O O O O Si Si Si O O Si Si O O O O Si Si O Si Si O Si O Si O O O O Si O Si Si O O O Si O O O O O Si O O O O O O O Si O Si O Si O O Si Si Si Si O O O Hf O O Hf Hf O O O O O O O O O O O O Hf O O O Hf O Hf O O O O O O Hf O Hf O O Hf Hf Hf O O Hf O O O Hf Hf O O O O Hf O Hf Hf O Hf O Hf O Hf O O Hf Hf O O O Hf O O O Hf Sn Sn Sn Ti O O O Sn O O O O Sn O O O Sn O O O O O Ti O", "tags": "011001110001000011001101111100011001001110000010100101100001111000110011111211222221112122211112112122211122112122221122112121221122211222111212111111111111111111111111", "positions_angstrom": [[9.02, 7.674, 6.046], [8.381, 7.652, 12.106], [1.199, 6.554, 10.765], [6.569, 7.898, 8.656], [5.704, 0.952, 7.698], [3.07, 9.393, 12.48], [7.784, 6.157, 11.864], [2.589, 1.914, 9.475], [7.184, 9.766, 6.108], [5.627, 4.313, 5.48], [6.888, 3.154, 7.365], [9.222, 2.881, 12.272], [9.786, 10.264, 6.006], [10.114, 6.482, 6.384], [3.222, 9.884, 6.326], [6.782, 3.162, 5.736], [9.957, 7.696, 12.263], [2.023, 1.162, 13.533], [4.653, 4.762, 6.746], [9.652, 3.538, 6.021], [5.641, 5.968, 10.338], [1.19, 3.172, 11.248], [3.261, 10.345, 7.878], [5.63, 2.234, 9.752], [6.215, 5.654, 11.809], [2.509, 6.431, 9.838], [2.007, 9.822, 10.126], [0.606, 6.571, 12.263], [9.175, 4.836, 8.643], [6.327, 1.685, 5.246], [5.993, 0.391, 6.174], [7.0, 10.459, 9.721], [3.318, 9.195, 10.889], [0.166, 2.249, 5.879], [3.303, 5.57, 6.321], [10.408, 5.118, 12.483], [5.41, 5.811, 7.712], [2.508, 6.942, 6.738], [4.551, 10.152, 10.426], [8.447, 8.685, 15.072], [7.6, 9.022, 9.309], [2.224, 7.022, 8.331], [3.272, 8.268, 6.246], [9.987, 6.098, 7.976], [8.67, 9.215, 6.537], [1.891, 0.118, 5.705], [8.054, 8.469, 10.766], [4.352, 3.371, 7.582], [6.051, 1.113, 12.002], [10.084, 5.055, 5.574], [0.534, 0.724, 6.408], [9.711, 4.33, 10.054], [1.067, 7.062, 6.027], [10.059, 3.775, 17.986], [6.35, 4.066, 12.17], [8.748, 9.251, 8.158], [8.274, 3.358, 5.165], [9.363, 3.619, 7.604], [5.638, 2.512, 8.171], [3.735, 2.999, 11.627], [5.789, 0.731, 10.466], [3.857, 3.331, 14.492], [10.27, 3.857, 11.48], [4.597, 10.316, 5.606], [0.81, 0.624, 8.038], [6.348, 6.304, 8.911], [2.637, 3.217, 10.49], [2.975, 10.353, 13.776], [2.168, 0.381, 8.928], [7.698, 5.417, 8.907], [7.785, 8.156, 13.574], [2.844, 4.787, 9.852], [1.95, 4.577, 19.588], [5.153, 8.353, 15.169], [5.387, 6.389, 18.445], [2.083, 0.761, 23.403], [1.999, 10.296, 19.777], [0.235, 6.382, 16.73], [3.832, 7.159, 23.834], [3.832, 9.966, 23.775], [7.331, 9.968, 23.783], [7.334, 1.91, 23.833], [3.832, 4.717, 23.78], [5.388, 1.421, 16.653], [7.382, 3.594, 20.115], [5.301, 3.706, 17.952], [9.072, 4.764, 21.827], [0.62, 8.724, 19.987], [9.081, 7.485, 22.019], [9.081, 0.763, 23.405], [5.581, 10.012, 21.821], [3.366, 10.389, 18.017], [7.413, 6.197, 19.988], [5.408, 9.925, 19.596], [0.218, 3.484, 20.245], [2.082, 6.011, 23.407], [2.737, 3.958, 17.718], [4.964, 1.285, 19.503], [9.071, 10.012, 21.821], [6.498, 2.592, 14.289], [7.33, 4.719, 23.788], [5.581, 4.763, 21.826], [5.583, 0.762, 23.407], [0.424, 3.756, 15.149], [5.807, 4.797, 19.731], [8.183, 3.176, 16.147], [3.832, 1.907, 23.833], [0.333, 3.348, 22.307], [9.488, 4.7, 16.275], [1.363, 7.541, 15.351], [2.08, 4.759, 21.825], [0.229, 0.681, 20.368], [3.834, 8.597, 22.304], [2.083, 2.233, 22.015], [5.582, 7.484, 22.022], [2.08, 10.008, 21.82], [3.861, 5.602, 17.254], [8.995, 4.841, 19.61], [0.33, 9.967, 23.773], [0.333, 7.159, 23.833], [9.244, 8.17, 18.386], [2.13, 1.886, 19.22], [0.333, 8.596, 22.303], [1.62, 8.461, 17.289], [7.332, 3.353, 22.31], [9.236, 9.817, 19.683], [7.334, 7.161, 23.835], [3.833, 3.348, 22.307], [8.095, 5.329, 14.58], [10.464, 1.937, 18.792], [0.334, 1.908, 23.832], [9.081, 6.014, 23.41], [5.585, 2.235, 22.021], [3.734, 9.047, 20.202], [7.319, 7.406, 18.291], [5.583, 6.012, 23.411], [9.082, 2.236, 22.019], [0.331, 4.718, 23.778], [7.296, 8.98, 20.07], [3.804, 2.115, 18.083], [3.868, 4.002, 20.146], [2.082, 7.482, 22.017], [2.964, 6.472, 15.834], [7.332, 8.602, 22.307], [4.889, 2.318, 13.064], [6.248, 3.258, 16.208], [6.267, 6.733, 14.766], [2.029, 10.261, 16.799], [2.423, 1.588, 16.384], [10.022, 8.562, 15.101], [5.441, 6.417, 12.994], [2.018, 2.724, 14.789], [7.724, 10.106, 15.369], [7.666, 7.566, 16.065], [4.45, 0.453, 14.217], [8.262, 5.576, 17.77], [7.909, 3.729, 13.426], [2.441, 6.315, 18.686], [0.196, 5.98, 19.66], [2.315, 9.483, 15.017], [5.797, 10.075, 15.888], [1.558, 6.865, 13.495], [3.489, 7.617, 10.485], [6.096, 9.212, 17.789], [0.645, 0.18, 17.898], [5.544, 5.206, 15.868], [0.586, 7.303, 18.391], [8.735, 0.951, 18.761]]}, "structure_after_r2SCAN": {"cell_angstrom": [10.5, 10.5, 29.0], "elements": "O Si O O O O O O O O O O O Si Si Si O O Si Si O O O O Si Si O Si Si O Si O Si O O O O Si O Si Si O O O Si O O O O O Si O O O O O O O Si O Si O Si O O Si Si Si Si O O O Hf O O Hf Hf O O O O O O O O O O O O Hf O O O Hf O Hf O O O O O O Hf O Hf O O Hf Hf Hf O O Hf O O O Hf Hf O O O O Hf O Hf Hf O Hf O Hf O Hf O O Hf Hf O O O Hf O O O Hf Sn Sn Sn Ti O O O Sn O O O O Sn O O O Sn O O O O O Ti O", "tags": "011001110001000011001101111100011001001110000010100101100001111000110011111211222221112122211112112122211122112122221122112121221122211222111212111111111111111111111111", "positions_angstrom": [[9.02, 7.674, 6.046], [8.485, 7.638, 12.058], [1.221, 6.493, 10.715], [6.569, 7.898, 8.656], [5.704, 0.952, 7.698], [3.306, 9.318, 12.43], [7.903, 6.152, 11.782], [2.631, 1.897, 9.475], [7.184, 9.766, 6.108], [5.627, 4.313, 5.48], [6.888, 3.154, 7.365], [9.32, 2.819, 12.275], [9.786, 10.264, 6.006], [10.114, 6.482, 6.384], [3.222, 9.884, 6.326], [6.782, 3.162, 5.736], [10.063, 7.712, 12.204], [2.426, 1.117, 13.423], [4.653, 4.762, 6.746], [9.652, 3.538, 6.021], [5.695, 5.919, 10.357], [1.233, 3.181, 11.203], [3.261, 10.345, 7.878], [5.648, 2.222, 9.751], [6.36, 5.613, 11.796], [2.531, 6.404, 9.798], [2.044, 9.814, 10.135], [0.662, 6.538, 12.215], [9.175, 4.836, 8.643], [6.327, 1.685, 5.246], [5.993, 0.391, 6.174], [7.048, 10.472, 9.725], [3.384, 9.15, 10.823], [0.166, 2.249, 5.879], [3.303, 5.57, 6.321], [10.439, 5.103, 12.46], [5.41, 5.811, 7.712], [2.508, 6.942, 6.738], [4.598, 10.072, 10.263], [8.64, 8.624, 15.028], [7.611, 9.02, 9.309], [2.224, 7.022, 8.331], [3.272, 8.268, 6.246], [9.987, 6.098, 7.976], [8.67, 9.215, 6.537], [1.891, 0.118, 5.705], [8.102, 8.485, 10.755], [4.352, 3.371, 7.582], [5.886, 1.037, 11.979], [10.084, 5.055, 5.574], [0.534, 0.724, 6.408], [9.704, 4.309, 10.05], [1.067, 7.062, 6.027], [10.173, 3.607, 17.842], [6.531, 4.025, 12.202], [8.748, 9.251, 8.158], [8.274, 3.358, 5.165], [9.363, 3.619, 7.604], [5.638, 2.512, 8.171], [3.784, 3.212, 11.537], [5.776, 0.691, 10.412], [4.029, 3.316, 14.422], [10.303, 3.837, 11.459], [4.597, 10.316, 5.606], [0.81, 0.624, 8.038], [6.348, 6.304, 8.911], [2.655, 3.253, 10.414], [3.255, 10.24, 13.749], [2.168, 0.381, 8.928], [7.698, 5.417, 8.907], [7.922, 8.091, 13.555], [2.842, 4.776, 9.713], [2.334, 4.582, 19.534], [5.356, 8.066, 15.362], [5.728, 6.286, 18.321], [2.439, 0.68, 23.308], [2.346, 10.201, 19.683], [0.454, 6.307, 16.626], [4.188, 7.079, 23.74], [4.188, 9.886, 23.681], [7.687, 9.888, 23.688], [7.69, 1.829, 23.739], [4.189, 4.636, 23.686], [5.643, 1.308, 16.637], [7.719, 3.504, 20.027], [5.65, 3.567, 17.901], [9.429, 4.683, 21.732], [0.951, 8.624, 19.902], [9.437, 7.404, 21.924], [9.438, 0.682, 23.311], [5.937, 9.931, 21.727], [3.658, 10.286, 17.862], [7.751, 6.114, 19.902], [5.755, 9.86, 19.557], [0.588, 3.428, 20.104], [2.439, 5.931, 23.313], [3.055, 3.897, 17.667], [5.2, 1.183, 19.464], [9.428, 9.932, 21.726], [6.574, 2.462, 14.203], [7.686, 4.638, 23.694], [5.938, 4.682, 21.731], [5.94, 0.681, 23.312], [0.651, 3.706, 15.04], [6.146, 4.704, 19.623], [8.438, 3.095, 15.719], [4.188, 1.827, 23.738], [0.689, 3.267, 22.212], [9.742, 4.677, 16.196], [1.561, 7.468, 15.252], [2.436, 4.678, 21.73], [0.571, 0.599, 20.297], [4.19, 8.516, 22.21], [2.439, 2.152, 21.921], [5.939, 7.404, 21.927], [2.436, 9.927, 21.725], [4.121, 5.567, 17.126], [9.305, 4.738, 19.505], [0.686, 9.886, 23.678], [0.689, 7.079, 23.738], [9.557, 8.091, 18.297], [2.457, 1.739, 19.14], [0.689, 8.516, 22.208], [1.896, 8.354, 17.194], [7.689, 3.272, 22.215], [9.58, 9.765, 19.592], [7.69, 7.08, 23.741], [4.189, 3.268, 22.212], [8.314, 5.347, 14.505], [10.82, 1.856, 18.71], [0.69, 1.827, 23.737], [9.437, 5.933, 23.316], [5.941, 2.154, 21.926], [4.083, 8.963, 20.103], [7.578, 7.33, 18.216], [5.94, 5.932, 23.316], [9.439, 2.156, 21.924], [0.687, 4.637, 23.684], [7.651, 8.899, 19.99], [4.107, 2.025, 18.019], [4.222, 3.895, 20.063], [2.438, 7.401, 21.923], [3.122, 6.329, 15.721], [7.688, 8.521, 22.212], [5.06, 2.584, 12.864], [6.478, 3.097, 16.127], [6.543, 6.598, 14.737], [2.276, 10.174, 16.707], [2.563, 1.538, 16.331], [10.216, 8.51, 15.033], [5.608, 6.342, 13.007], [2.226, 2.639, 14.702], [7.876, 10.025, 15.316], [7.935, 7.491, 16.045], [4.682, 0.144, 14.399], [8.494, 5.457, 17.675], [8.125, 3.58, 13.589], [2.853, 6.265, 18.64], [0.519, 5.887, 19.491], [2.414, 9.409, 14.912], [5.95, 9.904, 15.846], [1.68, 6.799, 13.4], [3.524, 7.567, 10.443], [6.395, 9.137, 17.756], [0.918, 0.026, 17.874], [5.79, 5.03, 15.784], [0.802, 7.29, 18.308], [9.06, 0.903, 18.712]]}, "run_times": ["melt and quench of 2 cells with the learned potential PET-MAD, 64 runs (168 atoms): 2,033 to 5,583 s each on 4 vCPUs (AMD EPYC, Intel Xeon).", "r²SCAN relaxation, 127 runs (168 atoms): 109 to 1,089 s each on 16 vCPUs (AMD EPYC, Intel Xeon).", "HSE06 single point, 3 runs (168 atoms): 490 to 1,494 s each on 16 vCPUs (AMD EPYC, Intel Xeon)."]}